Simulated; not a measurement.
{"formula": "ScCrRh6", "space_group": "P4/mmm", "property": "Bader charges", "method": {"name": "r²SCAN, with Bader's analysis of the density", "program": "our DFT code", "known_error": "In our tests on over 100 crystals, our DFT code's and VASP's mean charges of an element differed by 0.01 e in the median, and by about 0.3 e at most, in perchlorates, where our DFT code's match a calculation with all the electrons."}, "notes": ["A Bader charge is not an oxidation state: in a salt it's usually smaller, and in an alloy it also counts how the atoms share the space.", "Our own script averages the atoms' charges, and gives any maximum of the density on a bond between two like atoms of a non-metal or metalloid to those atoms.", "Electrons between the atoms, as in an electride, count as an atom's unless the density has a maximum there.", "The remaining notes are on the crystal's structure and ground state.", "r²SCAN puts the magnetic metals Cr, Fe and Co too low in energy beside many of their compounds, so one that has been made can seem unstable, most of all where that element is among its competing phases.", "r²SCAN can give a metal moments that are too large, or that the real one lacks, and can choose the wrong order."], "structure": {"cell": {"a": 5.444, "c": 3.827}, "sites": [["Sc", "1a", 0, 0, 0], ["Cr", "1c", 0.5, 0.5, 0], ["Rh", "2f", 0, 0.5, 0], ["Rh", "4k", 0.259, 0.259, 0.5]], "relaxed_in": "r²SCAN", "starting_structure": "a calculated one from the Alexandria database"}, "values": {"mean_charges_e": {"Sc": 1.6, "Cr": 1.05, "Rh": -0.44}, "mean_basin_volumes_Å3": {"Sc": 9.1, "Cr": 9.7, "Rh": 15.8}}, "ground_state": {"method": "r²SCAN", "program": "our DFT code", "energy_above_hull_meV_per_atom": 17, "magnetic_order": "antiferromagnetic"}, "run_times": {"this_property": ["Our DFT code, r²SCAN single point with Bader charges (16 atoms, 392 k-points, spin-polarised): 28 s on 16 vCPUs (AMD EPYC)."]}}